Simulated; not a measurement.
{"formula": "In2Al", "space_group": "I4/mcm", "property": "electric field gradients and quadrupole couplings", "method": {"name": "r²SCAN", "program": "dft", "known_error": "In our tests on 74 crystals, 83 quadrupole couplings of various elements lay typically 10% from the measured ones, and within 25% four times in five, though small ones can be far off."}, "notes": ["The gradients are for atoms at rest. Vzz is the tensor's principal value of largest size. A coupling is the size of eQVzz/h, for the isotope's tabulated quadrupole moment Q (Stone, IAEA, INDC(NDS)-0833, 2021).", "Spin–orbit coupling is left out, which can move the gradients at and beside In. In our tests it moved some heavy elements' by next to nothing, and Bi's in Bi₂Se₃ by over half."], "caution": "Some of these results are doubtful; see the notes after them.", "structure": {"cell": {"a": 7.082, "c": 5.586}, "sites": [["In", "8h", 0.155, 0.655, 0], ["Al", "4a", 0, 0, 0.25]], "relaxed_in": "r²SCAN", "starting_structure": "a calculated one from the Alexandria database"}, "values": {"sites": {"In": {"Vzz_1e21_V_per_m2": -3.59, "asymmetry": 0.17, "isotope": "115In", "quadrupole_coupling_size_MHz": 66.9, "highest_NQR_line_MHz": 11.1}, "Al": {"Vzz_1e21_V_per_m2": -0.72, "asymmetry": 0.0, "Vzz_axis": "along c (towards a neighbouring Al)", "isotope": "27Al", "quadrupole_coupling_size_MHz": 2.54, "highest_NQR_line_MHz": 0.761}}}, "ground_state": {"method": "r²SCAN", "program": "dft", "energy_above_hull_meV_per_atom": 83, "magnetic_order": "none"}, "notes_on_the_results": {"notes": ["By Löwdin's projections, Al's p orbital along the axis of Vzz holds 0.68 electrons, and the two across it 0.68 each on average. These counts move charge from anions to cations, so they compare only between sites with like neighbours, and to about 0.03 electron. In our tests an imbalance of under 0.2 electron followed the gradient poorly.", "At In, a coarser mesh of k-points may change the gradient by up to a quarter, or by 0.04 × 10²¹ V/m² where it is small."]}, "run_times": {"this_property": ["r²SCAN single point with electric field gradients (6 atoms, 2,916 k-points): 4 s on 16 vCPUs (AMD EPYC).", "r²SCAN single point with electric field gradients (6 atoms, 1,372 k-points): 18 s on 4 vCPUs (Intel Xeon).", "r²SCAN single point (6 atoms, 9×9×9 k-mesh): 19 s on 4 vCPUs (Intel Xeon).", "Together these used 3.5 vCPU-minutes."]}}